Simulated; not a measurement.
{"formula": "Sr2Mg2Pd", "space_group": "C2/c", "property": "electric field gradients and quadrupole couplings", "method": {"name": "r²SCAN", "program": "our DFT code", "known_error": "In our tests on 74 crystals, 83 quadrupole couplings of various elements lay typically 10% from the measured ones, and within 25% four times in five, though small ones can be far off."}, "notes": ["The gradients are for atoms at rest. Vzz is the tensor's principal value of largest size. A coupling is the size of eQVzz/h, for the isotope's tabulated quadrupole moment Q (Stone, IAEA, INDC(NDS)-0833, 2021).", "The gradient at Pd is what is left of large parts that cancel. In our repeats of gradients over 0.3 × 10²¹ V/m² that passed our other checks, our DFT code's and VASP's sizes differed by over a quarter at 3 of 36 sites of Pd and 12 of 55 of Pt."], "caution": "Some of these results are doubtful; see the notes after them.", "structure": {"cell": {"a": 12.387, "b": 6.867, "c": 7.442, "beta": 107.77}, "sites": [["Sr", "8f", 0.1523, 0.0836, 0.1319], ["Mg", "8f", 0.0955, 0.4036, 0.4671], ["Pd", "4e", 0, 0.7102, 0.25]], "relaxed_in": "r²SCAN", "starting_structure": "a calculated one from the Alexandria database"}, "values": {"sites": {"Sr": {"Vzz_1e21_V_per_m2": 1.72, "asymmetry": 0.68, "isotope": "87Sr", "quadrupole_coupling_size_MHz": 12.7, "highest_NQR_line_MHz": 2.04}, "Mg": {"Vzz_1e21_V_per_m2": 1.13, "asymmetry": 0.59, "Vzz_axis": "at 87° to its shortest bond (to Pd)", "isotope": "25Mg", "quadrupole_coupling_size_MHz": 5.45, "highest_NQR_line_MHz": 1.54}, "Pd": {"Vzz_1e21_V_per_m2": -3.73, "asymmetry": 0.44, "isotope": "105Pd", "quadrupole_coupling_size_MHz": 59.5, "highest_NQR_line_MHz": 17.2}}}, "ground_state": {"method": "r²SCAN", "program": "our DFT code", "energy_above_hull_meV_per_atom": 78, "magnetic_order": "none"}, "notes_on_the_results": {"notes": ["At Sr and Pd, a coarser mesh of k-points may change the gradient by up to a quarter, or by 0.04 × 10²¹ V/m² where it is small."]}, "run_times": {"this_property": ["Our DFT code, r²SCAN single point with electric field gradients, 2 runs (10 atoms): 15 s (672 k-points) and 22 s (1,440 k-points) on 16 vCPUs (AMD EPYC)."]}}